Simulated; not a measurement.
{"formula": "Sr3VPO8", "space_group": "R-3m", "property": "random alloy", "of": {"alloy": "Sr3(V1-xPx)2O8", "x": 0.5}, "method": {"name": "r²SCAN on a special quasirandom cell of 130 atoms, at 0 K and without the entropy of mixing; the gap is HSE06's without spin–orbit coupling, self-consistent on one k-point, plus what a dense mesh adds in the end members, and with degenerate band edges averaged", "program": "The DFT code, and icet 4.0 for the arrangement"}, "notes": ["In our tests two codes' mixing energies differed by up to 1.3 meV per atom, which here would be 0.03 eV in the interaction parameter.", "The distances are means over each shared site's 4 nearest atoms.", "Our list of phases has no other structure of this formula, so none was compared.", "Coordinates of k are in the reciprocal axes of the conventional cell."], "caution": "Some of these results are doubtful; see the notes after them.", "structure": {"cell": {"a": 5.498, "c": 19.986}, "sites": [["Sr", "3a", 0, 0, 0], ["Sr", "6c", 0, 0, 0.2044], [{"V": 0.5, "P": 0.5}, "6c", 0, 0, 0.4063], ["O", "6c", 0, 0, 0.3257], ["O", "18h", 0.161, 0.839, 0.5661]], "relaxed_in": "r²SCAN", "starting_structure": "one between the relaxed Sr3V2O8 and Sr3(PO4)2, both begun in the structure of Sr3V2O8, which is a measured one from the Crystallography Open Database"}, "values": {"band_gap_eV": 5.39, "band_gap_with_spin_orbit_eV": 5.39, "gap_type": null, "bowing_at_this_x_eV": null, "end_members_gaps_in_this_structure_eV": {"Sr3V2O8": 5.29, "Sr3(PO4)2": 7.44}, "mixing_energy_meV_per_atom": 2.6, "interaction_parameter_eV_per_shared_site": 0.066, "formation_energy_eV_per_atom": -3.141, "density_g_per_cm3": 4.5, "volume_Å3_per_atom": 13.42, "volume_above_vegards_law_percent": 0.0, "mean_nearest_neighbour_distances_Å": {"V–O": 1.7, "P–O": 1.55}}, "ground_state": {"method": "r²SCAN", "program": "dft", "energy_above_hull_meV_per_atom": 3}, "notes_on_the_results": {"notes": ["The conduction bottom has only 39% of its weight at zone-boundary point k = (0.5, 0, 0.5), unlike an end member's, so the gap counts as neither direct nor indirect. It may be narrower in a larger cell.", "The bowing has no value, since a band edge is unlike the end members'. Taken as they stand, the gaps would give 6.74 eV.", "That figure is of the gap from zone-boundary point k = (0, 0, 1.5) to zone-boundary point k = (0.5, 0, 0.5), which is 5.30 eV in Sr3V2O8 and 8.85 in Sr3(PO4)2.", "The structure is the supercell's average, in Sr3V2O8's symmetry, and the atoms lie up to 0.14 Å from its sites. A learned potential took the relaxation's first steps, and DFT finished it.", "The formation energy is relative to fcc Sr (ferromagnetic in r²SCAN, unlike the real metal; the moments lower it by about 8 meV per atom), bcc V, black P (measured enthalpies start from red P or else from white P, which lies higher) and O₂ molecules."], "on_the_method": {"known_error": "In our tests on 35 oxides of early transition metals to which it gave over 4 eV, HSE06's gap was always wider than the measured one, mostly an edge of absorption, by 1.0 eV on average."}}, "run_times": {"this_property": ["r²SCAN single point, 6 runs (13 atoms): from 5 s (245 k-points) to 14 s (80 k-points) on 4 vCPUs, summing to 50 s.", "r²SCAN relaxation, 2 runs (13 atoms): 7 s (108 k-points, 5 steps) and 12 s (4×4×4 k-mesh, 7 steps) on 4 vCPUs (AMD EPYC).", "r²SCAN relaxation (130 atoms, 2×2×2 k-mesh, 4 steps): 90 s on 16 vCPUs (AMD EPYC).", "r²SCAN single point with band energies, 9 runs (13 atoms): from 5 s (4×4×4 k-mesh, bands at 11 k-points) to 9 s (108 k-points, bands at 15 k-points) on 4 vCPUs, summing to 56 s.", "r²SCAN single point with band energies (130 atoms, 1 k-point, bands at 8 k-points): 44 s on 16 vCPUs (AMD EPYC).", "The learned potential PET-MAD, first guess at the structure, which DFT may not use (13 atoms): 11 s on 4 vCPUs (AMD EPYC).", "The learned potential PET-MAD, relaxations of the shaken end members, with the choice of their supercell (130 atoms): 2.1 min on 4 vCPUs (AMD EPYC).", "HSE06 single point with band energies, 4 runs (13 atoms, bands at 4 k-points): from 10 s (36 k-points) to 27 s (10 k-points) on 16 vCPUs (AMD EPYC), summing to 70 s.", "icet and the learned potential PET-MAD, search for a special quasirandom structure, and its relaxation to start DFT from (130 atoms): 39 s on 4 vCPUs (AMD EPYC).", "r²SCAN+SOC single point with band energies, 2 runs (13 atoms, 10 k-points, bands at 4 k-points): 10 s each on 4 vCPUs (Intel Xeon).", "HSE06 single point with unfolded bands (130 atoms, 1 k-point, bands at 4 k-points): 47 min on 16 vCPUs (AMD EPYC).", "Together these used 14 vCPU-hours.", "Its runs, timed or not, include those on its pure end members."]}}